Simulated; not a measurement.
{"title": "Ligand's removal by adsorbed hydrogen, on bare Al(111): first C₂H₆ dissociates at a bond to H; and in this step the two parts join again and leave", "sort": "ligand's removal by adsorbed hydrogen", "process": "Steps of this sort occur in the reducing step of a metal's deposition. These molecules and this surface are one of many combinations that were calculated for comparison, and need not be a working process.", "equation": "Et* + H* → C₂H₆", "notation": "A star marks what is bound to the surface.", "surface": "bare Al(111), carrying the product of C₂H₆ → Et* + H*", "molecules": ["C₂H₆, ethane"], "series": [{"series": "on several surfaces: first C₂H₆ dissociates at a bond to H; and in this step the two parts join again and leave", "what_changes": "the surface", "here": "bare Al(111)"}, {"series": "on bare Al(111): first HL dissociates at a bond to H; and in this step the two parts join again and leave", "what_changes": "the ligand L", "here": "Et"}], "method": {"slab": "The slab was cut from the bulk crystal, with 4 atomic layers. The lowest 2 are held at the bulk's places. The cell has r²SCAN+rVV10's own lattice constants. For this record DFT relaxed all but the 32 held atoms of the slab's 72 (Al₆₄C₂H₆), in a periodic cell of 11.28 by 11.28 Å at 120° (1.10 nm²) that is 25 Å high.", "dft": "Plane-wave PAW DFT in our DFT code, with a cutoff of 510 eV (around which the plane waves fade out), a 3×3 mesh of k-points centred on Γ, Gaussian smearing of 0.2 eV and a dipole correction. Each gas is one molecule in a box, at the same cutoff. Structures were converged on r²SCAN+rVV10's own forces, to 0.03 eV/Å unless a doubt says otherwise, by our optimiser, in which a learned potential only chooses the next point. Each energy is then a single point with a search for lower electronic states, magnetic ones included. The values in rev-vdW-DF2 and RPBE are such single points on r²SCAN+rVV10's structures, and not those methods' own minima or saddles. RPBE has no dispersion term, so can put a state that dispersion binds, as it does a large adsorbed molecule, far too high.", "search": "Paths were searched with the potential PET-MAD (PET-MAD-S 1.6, learned from r²SCAN without spin), with D3(BJ) added. From 1 choice of reacting atoms it relaxed 205 poses with the bonds half made, tried to climb from 17 of them to saddles, and drove the bonds from 20 other starts, and found 20 paths, repeats included. A second learned potential made 131 further searches for saddles. The path that is given began as the second potential's proposal. 5 of the lowest paths were then tried in DFT. The record gives one that runs downhill from the gas if there is one, and otherwise the lowest, preferring those without side reactions. Each saddle has a negative curvature in DFT, and was followed down on both sides. A lower path, or another reaction altogether, may exist.", "zero_point_terms": "They are harmonic, from the vibrations of 15 atoms at and around the reacting bonds, with all the others held. Each is for r²SCAN+rVV10's own states, and needn't suit a method whose value is between others.", "warnings": "The optimiser's points go through the program's interface for dynamics, which can warn of a trajectory's energy whenever the search jumps to an unrelated structure. A real change of electronic state at a given structure shows against its single point, and is then listed as a doubt."}, "known_errors": ["Too few measurements were found to check this sort of step. Against the barrier to H₂'s desorption from Cu(111), derived from experiments, r²SCAN+rVV10 was 0.10 eV too high (11% of its size). On the same structures the error was 0.01 eV (1%) in rev-vdW-DF2, 0.01 eV (1%) in RPBE.", "In 97 random steps of this kind, searched with one potential, a second search with twice the tries found a path more than 0.1 eV lower, or one with no barrier, in 16, where barriers averaged 0.9 eV. Three slower ones hadn't ended, and neither search can find a mechanism that wasn't among its routes.", "On our structures, mostly of non-metals, VASP's single points repeated 133 of r²SCAN+rVV10's barriers to 0.008 eV on average (1% of their mean size), and 159 reaction energies to 0.012 eV (1%). A finer k-mesh moved such values by under 0.01 eV on average (under 1%), and by 0.17 eV at most.", "Energies are electronic ones, extrapolated to no smearing, with no zero-point, thermal or entropy terms and no spin–orbit coupling. They hold for this slab and coverage, and the slab's size wasn't varied for this case."], "reacting_bonds": {"site_and_mechanism": "from neighbouring sites", "bonds_to_form": ["H67–C65"], "bonds_free_to_break_or_stay": ["H67–Al51", "H67–Al56", "C65–Al52"]}, "outcome": "One saddle was found on the path.", "values": [{"quantity": "barrier", "definition": "The energy of the saddle less that of the surface before the step.", "eV": {"r²SCAN+rVV10": 0.88, "rev-vdW-DF2": 0.89, "RPBE": 0.86}, "agreement": "The slab's 2 methods with dispersion span 0.01 eV, or 1% of r²SCAN+rVV10's value.", "zero_point_term_to_add_eV": {"r²SCAN+rVV10": -0.04}}, {"quantity": "reverse barrier", "definition": "The energy of the saddle less that of the path's end.", "eV": {"r²SCAN+rVV10": 1.76, "rev-vdW-DF2": 1.71, "RPBE": 2.02}, "agreement": "The slab's 2 methods with dispersion span 0.05 eV, or 3% of r²SCAN+rVV10's value.", "zero_point_term_to_add_eV": {"r²SCAN+rVV10": -0.2}}, {"quantity": "reaction energy", "definition": "The energy of the products apart less that of the surface before the step. It's negative where the step releases energy. The surface after was relaxed from this path's end, and may not be in its lowest form.", "eV": {"r²SCAN+rVV10": -0.7, "rev-vdW-DF2": -0.63, "RPBE": -1.24}, "agreement": "The slab's 2 methods with dispersion agree on the sign, and span 0.07 eV, or 10% of r²SCAN+rVV10's value. RPBE, without dispersion, has the same sign as r²SCAN+rVV10.", "zero_point_term_to_add_eV": {"r²SCAN+rVV10": 0.13}}, {"quantity": "reaction energy before anything leaves", "definition": "The energy of the path's end less that of the surface before the step.", "eV": {"r²SCAN+rVV10": -0.88, "rev-vdW-DF2": -0.82, "RPBE": -1.16}, "agreement": "The slab's 2 methods with dispersion agree on the sign, and span 0.06 eV, or 7% of r²SCAN+rVV10's value. RPBE, without dispersion, has the same sign as r²SCAN+rVV10.", "zero_point_term_to_add_eV": {"r²SCAN+rVV10": 0.15}}, {"quantity": "desorption energy of what leaves", "definition": "The energy of the products apart less that of the path's end. It includes the surface's relaxation afterwards, and no barrier to it was searched for.", "eV": {"r²SCAN+rVV10": 0.18, "rev-vdW-DF2": 0.19, "RPBE": -0.07}, "agreement": "The slab's 2 methods with dispersion agree on the sign, and span 0.01 eV, or 6% of r²SCAN+rVV10's value. RPBE, without dispersion, has the opposite sign to r²SCAN+rVV10.", "zero_point_term_to_add_eV": {"r²SCAN+rVV10": -0.02}}], "rate_constants": {"about": "log₁₀ of rates in s⁻¹ over one saddle at one site, by harmonic transition-state theory. Each takes its method's energies, and r²SCAN+rVV10's quantum vibrations of the atoms that the zero-point terms cover, with those under 50 cm⁻¹ raised to that. The spread is that of the methods with dispersion. It isn't the whole error, since tunnelling, other paths, anharmonic motion and the other atoms' entropy are left out. None is given where a barrier is too low for the theory, or from a molecule that the method binds by under 3kT. They haven't been checked against measurements, and aren't rates of growth or etching.", "tables": [{"of": "From the surface before the step over the saddle.", "rates": [{"celsius": 100, "log10_per_second": {"r²SCAN+rVV10": 1.6, "rev-vdW-DF2": 1.5, "RPBE": 1.9}, "spread_in_decades": 0.1}, {"celsius": 200, "log10_per_second": {"r²SCAN+rVV10": 4.1, "rev-vdW-DF2": 4.0, "RPBE": 4.3}, "spread_in_decades": 0.1}, {"celsius": 300, "log10_per_second": {"r²SCAN+rVV10": 5.7, "rev-vdW-DF2": 5.6, "RPBE": 5.9}, "spread_in_decades": 0.1}, {"celsius": 400, "log10_per_second": {"r²SCAN+rVV10": 6.9, "rev-vdW-DF2": 6.8, "RPBE": 7.0}, "spread_in_decades": 0.1}]}, {"of": "Backwards from the path's end over the saddle. The molecule can desorb instead, so this doesn't rank gases by how readily they react.", "rates": [{"celsius": 100, "log10_per_second": {"r²SCAN+rVV10": -9.6, "rev-vdW-DF2": -8.8, "RPBE": null}, "spread_in_decades": 0.8}, {"celsius": 200, "log10_per_second": {"r²SCAN+rVV10": -5.1, "rev-vdW-DF2": -4.5, "RPBE": null}, "spread_in_decades": 0.6}, {"celsius": 300, "log10_per_second": {"r²SCAN+rVV10": -2.2, "rev-vdW-DF2": -1.7, "RPBE": null}, "spread_in_decades": 0.5}]}]}, "notes": ["A separate search over sites and conformers found no product of this equation alone that lies more than 0.05 eV below this path's."], "states": {"about": "All of these are r²SCAN+rVV10's, unless a key names another method. An atom's number is its place in the cell, and a bonded neighbour is any atom within about 1.3 times the sum of the covalent radii, which at a saddle can be a mere contact. Energies count from the surface before the step, with any arriving gas far away. An imaginary wavenumber is from DFT's curvature along a direction that the optimiser's model gave, so its size is a lower limit. Bader's charges are left out where their basins were doubtful, and on a slab with covalent bonds between like atoms, where their signs can mislead. Löwdin's are on another scale, and are too positive by the electrons that their orbitals miss, as their mean shows. Where a molecule has no bound empty level, its LUMO is a state of its box. The dipole is the whole cell's, and is positive where its positive end is on top.", "in_order": [{"state": "the surface before the step", "is": "a minimum", "energy_eV": 0.0, "lengths_Å": {"H67–C65": 2.64, "H67–Al51": 1.82, "H67–Al56": 1.82, "C65–Al52": 2.02}, "bonded_neighbours_Å": {"Al51": "H67 1.82, 9 Al at 2.76 to 3.03", "Al52": "H67 1.99, C65 2.02, Al64 2.82, Al49 2.83, Al63 2.87, Al53 2.88, Al51 3.03, Al56 3.04, Al36 3.17", "Al56": "H67 1.82, 9 Al at 2.76 to 3.04", "C65": "H69 1.10, H68 1.10, C66 1.53, Al52 2.02", "H67": "Al51 1.82, Al56 1.82, Al52 1.99"}, "loewdin_charges_e": {"Al51": 0.13, "Al52": 0.34, "Al56": 0.13, "C65": -0.56, "H67": -0.12, "mean of all atoms": 0.05}, "work_function_eV": 4.12, "dipole_e_Å": 0.01}, {"state": "the path's start", "is": "a minimum", "energy_eV": 0.0, "lengths_Å": {"H67–C65": 2.65, "H67–Al51": 1.82, "H67–Al56": 1.82, "C65–Al52": 2.02}}, {"state": "the saddle", "is": "a saddle", "energy_eV": 0.88, "lengths_Å": {"H67–C65": 1.62, "H67–Al51": 1.97, "H67–Al56": 2.51, "C65–Al52": 2.23}, "angles_deg": {"Al51–H67–C65": 157, "Al56–H67–C65": 125, "Al52–C65–H67": 52}, "imaginary_wavenumber_per_cm": 1249, "bonded_neighbours_Å": {"Al51": "H67 1.97, 9 Al at 2.80 to 2.88", "Al52": "H67 1.79, C65 2.23, 9 Al at 2.82 to 3.00", "Al56": "9 Al at 2.77 to 2.93", "C65": "H69 1.09, H68 1.10, C66 1.52, Al52 2.23", "H67": "Al52 1.79, Al51 1.97"}, "loewdin_charges_e": {"Al51": 0.02, "Al52": 0.23, "Al56": 0.05, "C65": -0.47, "H67": 0.07, "mean of all atoms": 0.05}, "work_function_eV": 3.88, "dipole_e_Å": 0.16}, {"state": "the path's end", "is": "a minimum", "energy_eV": -0.88, "lengths_Å": {"H67–C65": 1.09, "H67–Al51": 3.54, "H67–Al56": 4.14, "C65–Al52": 3.82}, "bonded_neighbours_Å": {"Al51": "9 Al at 2.82 to 2.83", "Al52": "9 Al at 2.81 to 2.82", "Al56": "9 Al at 2.82 to 2.83", "C65": "H69 1.09, H68 1.09, H67 1.09, C66 1.52", "H67": "C65 1.09"}, "loewdin_charges_e": {"Al51": 0.05, "Al52": 0.05, "Al56": 0.05, "C65": -0.43, "H67": 0.17, "mean of all atoms": 0.05}, "work_function_eV": 4.07, "dipole_e_Å": 0.04, "other_bonds_since_the_reactants": "Al52–H67 parted"}, {"state": "the surface after the step", "is": "a minimum", "bonded_neighbours_Å": {"Al51": "9 Al at 2.82 to 2.83", "Al52": "9 Al at 2.82 to 2.83", "Al56": "9 Al at 2.82 to 2.83"}, "loewdin_charges_e": {"Al51": 0.05, "Al52": 0.05, "Al56": 0.05, "mean of all atoms": 0.05}, "work_function_eV": 4.14, "dipole_e_Å": 0.0}, {"state": "the leaving gas", "is": "a molecule of C₂H₆", "lengths_Å": {"H67–C65": 1.09}, "bonded_neighbours_Å": {"C65": "H68 1.09, H67 1.09, H69 1.09, C66 1.52", "H67": "C65 1.09"}, "bader_charges_e": {"C65": 0.06, "H67": -0.02}, "loewdin_charges_e": {"C65": -0.44, "H67": 0.2, "mean of all atoms": 0.04}, "homo_lumo_gap_eV": {"r²SCAN+rVV10": 8.36}}]}, "structures": {"about": "Positions in Å of the reacting groups and the atoms that hold them, with the vacuum along +z. The slab is periodic in its plane, so two bonded atoms may be printed a cell apart. The minima and saddles are r²SCAN+rVV10's.", "the path's start": "Al51 2.82 1.55 12.87; Al52 1.31 4.14 13.43; Al56 4.29 4.11 12.86; C65 1.25 4.13 15.45; C66 2.39 4.86 16.16; H67 3.01 3.15 13.72; H68 0.29 4.56 15.73; H69 1.22 3.08 15.76; H70 3.37 4.44 15.90; H71 2.30 4.79 17.25; H72 2.41 5.92 15.91", "the saddle": "Al51 2.85 1.62 12.92; Al52 1.38 4.08 13.12; Al56 4.29 4.07 12.84; C65 1.58 3.84 15.33; C66 2.80 4.28 16.12; H67 2.41 3.07 14.17; H68 0.78 4.59 15.41; H69 1.17 2.90 15.69; H70 3.63 3.58 16.00; H71 2.58 4.34 17.19; H72 3.15 5.27 15.80", "the path's end": "Al51 2.82 1.63 12.90; Al52 1.41 4.07 12.87; Al56 4.23 4.07 12.90; C65 1.44 3.78 16.68; C66 2.74 4.56 16.85; H67 1.51 3.07 15.85; H68 0.60 4.45 16.47; H69 1.20 3.20 17.57; H70 3.59 3.89 17.01; H71 2.69 5.23 17.71; H72 2.96 5.16 15.97"}, "run_times": ["search for the lowest product with the learned potential PET-MAD and D3(BJ), 2 runs (72 atoms): 94 to 370 s each on 16 vCPUs (AMD EPYC).", "first guesses at the step's saddles with the learned potential PET-MAD and D3(BJ), 2 runs (72 atoms): 244 to 296 s each on 16 vCPUs (AMD EPYC).", "relaxations with a learned potential, and not DFT, 2 runs (64 to 72 atoms): 2 to 39 s each on one shared H100.", "checks of the proposed structures with the learned potential PET-MAD and D3(BJ), 3 runs (72 atoms): 33 to 101 s each on 8 vCPUs (AMD EPYC, Intel Xeon).", "r²SCAN+rVV10 relaxation in our DFT code, with the learned potential PET-MAD choosing the steps, 10 runs (64 to 72 atoms): 28 to 162 s each on 16 vCPUs (AMD EPYC, Intel Xeon).", "r²SCAN+rVV10 single point in our DFT code, with a search for lower electronic states, 13 runs (64 to 72 atoms): 92 to 407 s each on 16 vCPUs (AMD EPYC, AMD EPYC 9755, Intel Xeon).", "r²SCAN+rVV10 relaxation of a molecule in our DFT code, with the learned potential PET-MAD choosing the steps, 2 runs (8 atoms): 16 to 23 s each on 8 vCPUs (AMD EPYC, Intel Xeon).", "r²SCAN+rVV10 single point of a molecule in our DFT code, with a search for lower electronic states, 2 runs (8 atoms): 13 to 21 s each on 8 vCPUs (AMD EPYC, AMD EPYC 9755).", "search for the step's paths with the learned potential PET-MAD and D3(BJ) (72 atoms): 1,280 s on 16 vCPUs (Intel Xeon).", "searches for saddles and their ends with a learned potential, and not DFT, 3 runs (72 atoms): 3 to 24 s each on one shared H100.", "turning groups about their bonds, with no energies: 2 s on 4 vCPUs (Intel Xeon).", "r²SCAN+rVV10 search for saddles and their ends in our DFT code, with the learned potential PET-MAD choosing the steps (72 atoms): 1,338 s on 16 vCPUs (AMD EPYC).", "rev-vdW-DF2 single point of a molecule in our DFT code, with a search for lower electronic states (8 atoms): 13 s on 8 vCPUs (AMD EPYC 9755).", "RPBE single point of a molecule in our DFT code, with a search for lower electronic states (8 atoms): 8 s on 8 vCPUs (AMD EPYC 9755).", "rev-vdW-DF2 single point in our DFT code, with a search for lower electronic states (72 atoms): 87 s on 16 vCPUs (AMD EPYC).", "RPBE single point in our DFT code, with a search for lower electronic states (72 atoms): 182 s on 16 vCPUs (Intel Xeon).", "rev-vdW-DF2 single points on 3 structures in our DFT code, with a search for lower electronic states (72 atoms): 427 s on 16 vCPUs (Intel Xeon).", "RPBE single points on 3 structures in our DFT code, with a search for lower electronic states (72 atoms): 503 s on 16 vCPUs (Intel Xeon).", "r²SCAN+rVV10 force constants by finite differences in our DFT code, 4 runs (64 to 72 atoms): 366 to 2,116 s each on 16 vCPUs (AMD EPYC, Intel Xeon).", "r²SCAN+rVV10 force constants by finite differences in our DFT code (8 atoms): 143 s on 8 vCPUs (AMD EPYC 9755)."]}